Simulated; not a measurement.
{"formula": "BaSn2", "space_group": "P-3m1", "property": "vacancy", "of": {"defect": "Sn vacancy", "charge": 0}, "method": {"name": "r²SCAN supercell, relaxed in a fixed cell", "program": "dft", "known_error": "In 25 pure metals the vacancy's energy was 0.3 eV from the measured one on average and up to 1.1 eV off; no alloy or metallic compound was checked, and of magnetic compounds only two oxides, whose O vacancies were 0.3 and 0.9 eV too high."}, "notes": ["It is in a supercell of 72 atoms that repeats every 11.2 Å.", "In the compound the chemical potential of Sn is at most its element's, and wherever it is lower, the vacancy costs less by as much.", "The values leave out spin–orbit coupling."], "caution": "Some of these results are doubtful; see the notes after them.", "values": {"formation_energy_with_its_atom_put_in_its_element_eV": 1.19, "the_same_with_no_atom_moved_eV": 1.78, "element_as": "grey Sn (space group Fd-3m)", "change_of_net_moment_muB": 0.0}, "structure": {"cell": {"a": 4.705, "c": 5.623}, "sites": [["Ba", "1a", 0, 0, 0], ["Sn", "2d", "1/3", "2/3", 0.3972]], "relaxed_in": "r²SCAN", "starting_structure": "a measured one from the Crystallography Open Database"}, "ground_state": {"method": "r²SCAN", "program": "dft", "energy_above_hull_meV_per_atom": 0, "magnetic_order": "none"}, "notes_on_the_results": {"notes": ["The energy with no atom moved is rough, since it adds the gain by relaxing as found on the relaxation's coarser k-points.", "Relaxing moves the nearest atoms: 3 Sn by 0.33 Å inwards; 3 Ba by 0.14 Å inwards.", "The defect shifts the Fermi level of so small a cell, so the energy can lie 0.5 eV above a lone defect's.", "The final run's finer k-points lowered the vacancy's energy by 0.13 eV, which is included. A learned potential (PET-OMat) gave DFT its first guess, and found no other low minimum by pushing the atoms around this vacancy. From the undistorted crystal, DFT reached the same energy.", "The remaining notes are on the crystal's structure and ground state.", "The ground state's bands, in r²SCAN, touch or overlap only slightly, and that functional can close a real gap."]}, "run_times": {"this_property": ["The learned potential PET-OMat, relaxations of a supercell with a vacancy (71 atoms, 1 defect position): 36 s on 16 vCPUs (AMD EPYC).", "r²SCAN relaxation in a fixed cell, 3 runs (2×2×2 k-mesh): from 36 s (72 atoms, 4 steps) to 42 s (71 atoms, 5 steps) on 16 vCPUs (AMD EPYC), summing to 1.9 min.", "r²SCAN single point, 6 runs (71 atoms): from 22 s (2×2×2 k-mesh) to 61 s (24 k-points) on 16 vCPUs (AMD EPYC), summing to 4.9 min.", "r²SCAN single point, 2 runs (3 atoms): 6 s (192 k-points) and 9 s (576 k-points) on 4 vCPUs (AMD EPYC).", "Together these used 2.0 vCPU-hours.", "Its runs, timed or not, include those on the perfect crystal, but not any shared ones behind its element's energy."]}}